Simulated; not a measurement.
{"formula": "AgAsF6", "space_group": "R-3", "property": "phonon spectrum", "method": {"name": "harmonic phonons by finite displacements in r²SCAN", "program": "The DFT code for the forces and phonopy 4.13 for the interpolation, with our own scripts for the force constants and sums", "known_error": "In our tests of r²SCAN on insulators without moments, the highest optical frequency at Γ, without any longitudinal shift, was typically 1.3% from the measured one (91 crystals) and the entropy at 298 K 1.2% (62), with nine in ten within about 6 and 4%, but one soft polar mode was 30% too low."}, "notes": ["The force constants are from frozen waves at 8 distinct wavevectors, on a superlattice that is at least 15 Å across.", "The LO–TO splitting is from Born charges and ε∞ found by perturbation theory with r²SCAN.", "The optical frequencies at Γ are without the shift of the longitudinal modes.", "The sums over the modes are given whether or not the crystal survives to each temperature, and leave out anharmonicity and thermal expansion.", "An instability between the calculated wavevectors could be missed, as could a weak one to a uniform strain.", "The Debye temperature is that of a Debye spectrum with the same mean frequency, and can lie far from the usual one, which rests on the sound waves.", "Wavevectors q are in the reciprocal axes of the conventional cell.", "The remaining notes are on the crystal's structure and ground state.", "r²SCAN puts Cu's and Ag's filled d levels too high, so such a compound's gap is typically 1 to 2 eV too narrow, and can close."], "caution": "Some of these results are doubtful; see the notes after them.", "structure": {"cell": {"a": 5.17, "c": 14.512}, "sites": [["Ag", "3a", 0, 0, 0], ["As", "3b", 0, 0, 0.5], ["F", "18f", 0.0377, 0.292, 0.4306]], "relaxed_in": "r²SCAN", "starting_structure": "a calculated one from the Alexandria database"}, "values": {"has_imaginary_modes": null, "highest_frequency_cm-1": 730, "optical_frequencies_at_gamma_cm-1": [77, 77, 88, 91, 91, 126, 233, 233, 256, 356, 359, 359, 368, 376, 376, 549, 549, 658, 658, 658, 667], "highest_longitudinal_frequency_at_gamma_cm-1": 728, "frequencies_at_zone_boundary_cm-1": {"q = (0, 1/2, 1)": [16, 33, 33, 54, 72, 98, 100, 101, 107, 238, 240, 250, 348, 357, 366, 374, 383, 398, 550, 577, 654, 666, 667, 688], "q = (1/2, 0, 1/2)": [16, 25, 45, 57, 66, 88, 100, 102, 140, 233, 242, 245, 349, 359, 365, 369, 379, 402, 555, 563, 656, 659, 659, 708], "q = (0, 0, 3/2)": [31, 31, 37, 49, 49, 89, 98, 98, 147, 234, 234, 261, 355, 361, 361, 375, 375, 393, 551, 551, 656, 657, 657, 730]}, "dispersion_cm-1": {"(ζ, 0, 0)": {"ζ = 0": [0, 0, 0, 77, 77, 88, 91, 112, 126, 233, 234, 256, 356, 359, 359, 368, 376, 405, 549, 549, 658, 658, 667, 714], "ζ = 3/8*": [11, 36, 37, 56, 66, 88, 98, 103, 134, 234, 240, 247, 351, 358, 364, 369, 379, 403, 556, 559, 656, 661, 662, 705], "ζ = 3/4": [23, 26, 35, 56, 73, 82, 96, 103, 135, 234, 239, 254, 351, 360, 363, 378, 379, 394, 554, 557, 656, 659, 671, 706], "ζ = 9/8*": [17, 31, 36, 57, 61, 88, 98, 100, 140, 234, 236, 258, 353, 360, 362, 376, 379, 392, 549, 555, 656, 659, 661, 721], "ζ = 3/2": [16, 33, 33, 54, 72, 98, 100, 101, 107, 238, 240, 250, 348, 357, 366, 374, 383, 398, 550, 577, 654, 666, 667, 688]}, "(ζ, ζ, 0)": {"ζ = 0": [0, 0, 0, 77, 77, 88, 91, 112, 126, 233, 234, 256, 356, 359, 359, 368, 376, 405, 549, 549, 658, 658, 667, 714], "ζ = 1/6*": [21, 29, 40, 54, 66, 91, 97, 103, 135, 235, 238, 249, 352, 359, 362, 368, 379, 403, 554, 556, 656, 660, 664, 707], "ζ = 1/4": [17, 29, 35, 64, 68, 86, 99, 102, 132, 236, 240, 245, 350, 360, 363, 369, 384, 400, 557, 561, 656, 659, 669, 699], "ζ = 1/3*": [16, 28, 32, 70, 72, 82, 98, 104, 126, 237, 241, 246, 348, 360, 362, 371, 390, 395, 555, 567, 655, 661, 677, 687], "ζ = 1/2": [16, 33, 33, 54, 72, 98, 100, 101, 107, 238, 240, 250, 348, 357, 366, 374, 383, 398, 550, 577, 654, 666, 667, 688]}, "(0, 0, ζ)": {"ζ = 0": [0, 0, 0, 77, 77, 91, 91, 114, 126, 233, 233, 259, 356, 359, 359, 376, 376, 394, 549, 549, 658, 658, 658, 728], "ζ = 3/8*": [12, 12, 25, 70, 70, 95, 95, 105, 133, 233, 233, 259, 356, 360, 360, 376, 376, 393, 549, 549, 657, 658, 658, 728], "ζ = 3/4*": [22, 22, 39, 60, 60, 95, 98, 98, 141, 234, 234, 260, 356, 360, 360, 376, 376, 393, 550, 550, 657, 657, 657, 729], "ζ = 9/8*": [29, 29, 39, 52, 52, 91, 98, 98, 145, 234, 234, 260, 356, 361, 361, 376, 376, 393, 551, 551, 656, 657, 657, 729], "ζ = 3/2": [31, 31, 37, 49, 49, 89, 98, 98, 147, 234, 234, 261, 355, 361, 361, 375, 375, 393, 551, 551, 656, 657, 657, 730]}}, "density_of_states": {"bin_width_cm-1": 40, "percent_of_modes": [12, 9, 13, 4, 0, 7, 6, 0, 8, 16, 1, 0, 0, 5, 3, 0, 12, 4, 0]}, "mean_frequency_cm-1": 307, "mean_frequency_by_element_cm-1": {"Ag": 70, "As": 345, "F": 341}, "debye_temperature_of_the_mean_frequency_K": 590, "widest_gap_cm-1": 143, "branch_groups": [{"branches": 9, "range_cm-1": [0, 147], "kinetic_energy_percent": {"F": 54, "Ag": 33, "As": 13}}, {"branches": 3, "range_cm-1": [232, 261], "kinetic_energy_percent": {"F": 99}}, {"branches": 6, "range_cm-1": [348, 405], "kinetic_energy_percent": {"F": 85, "As": 15}}, {"branches": 2, "range_cm-1": [548, 577], "kinetic_energy_percent": {"F": 100}}, {"branches": 4, "range_cm-1": [654, 730], "kinetic_energy_percent": {"F": 77, "As": 23}}], "zero_point_energy_meV_per_atom": 57.2, "vibrational_free_energy_meV_per_atom": {"50 K": 56, "100 K": 51, "200 K": 33, "298 K": 7, "600 K": -109, "1000 K": -320}, "vibrational_entropy_J_per_K_mol_atoms": {"50 K": 6.4, "100 K": 12.3, "200 K": 21.6, "298 K": 28.9, "600 K": 44.2, "1000 K": 56.4}, "isochoric_heat_capacity_J_per_K_mol_atoms": {"50 K": 6.8, "100 K": 10.6, "200 K": 16.5, "298 K": 19.9, "600 K": 23.4, "1000 K": 24.3}, "isochoric_specific_heat_at_298_K_J_per_g_K": 0.535, "mean_on_site_force_constant_N_per_m": {"Ag": 46, "As": 814, "F": 181}, "rms_displacement_along_one_axis_at_298_K_Å": null, "rms_displacement_along_one_axis_at_0_K_Å": null, "rms_displacement_by_axis_at_298_K_Å": null}, "ground_state": {"method": "r²SCAN", "program": "dft", "energy_above_hull_meV_per_atom": 0, "magnetic_order": "none"}, "notes_on_the_results": {"notes": ["No mode is imaginary at the wavevectors that were calculated. Between them the interpolation dips to 6i cm⁻¹ in a few modes, which is probably its own error.", "The zone's boundary is listed only where a wave doubles the cell. The softest mode there has 46% of its kinetic energy on Ag, 32% on F and 23% on As, and moves the atoms mostly perpendicular to c. Ag moves furthest.", "The displacements are unsettled and may be far off, and the sums at 50 to 200 K are less sure than the rest, since they rest on the longest waves, which the interpolation makes too soft.", "A mode at Γ or on the zone's boundary is too soft, beside the calculation's noise, to be sure of its frequency or that it's real.", "The dispersion's lines are in the reciprocal axes of the conventional cell, and run from Γ up to the wave that doubles the primitive cell. A point with * is interpolated, which is least sure for the lowest branches, and can make a real mode imaginary. At ζ = 0 the longitudinal modes have their shift for that direction. Here the interpolation may well make the lowest modes too soft."]}, "run_times": {"this_property": ["r²SCAN single point, 11 runs (8 atoms, 256 k-points): 14 to 29 s each on 4 vCPUs (AMD EPYC), summing to 4.4 min.", "r²SCAN single point, 80 runs: from 11 s (16 atoms, 128 k-points) to 36 s (32 atoms, 64 k-points) on 16 vCPUs (AMD EPYC), summing to 31 min.", "r²SCAN DFPT permittivity and Born charges with their ground state (8 atoms, 162 k-points, further k-points of its own for the field's response): 12 s on 16 vCPUs (AMD EPYC).", "phonopy, phonon spectrum and thermal properties from given force constants (8 atoms): 3 s on 4 vCPUs (Intel Xeon).", "phonopy, phonon density of states from given force constants (8 atoms): 2 s on 4 vCPUs (Intel Xeon).", "phonopy, phonon dispersion from given force constants (8 atoms): 2 s on 4 vCPUs (Intel Xeon).", "Together these used 8.5 vCPU-hours."]}}